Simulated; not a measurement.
{"formula": "Zr2SeS3", "space_group": "C2/m", "property": "point defect", "of": {"defect": "N on Se's site"}, "method": {"name": "HSE06 supercell at one k-point, with the atoms held where r²SCAN+rVV10 left them after a search in PBEsol, and corrected for its size", "program": "VASP 6.6.1, with our DFT code for the band gap and the permittivities, and pydefect 0.10.1 for the correction"}, "notes": ["Charges from +1 to −1 were calculated, in a supercell of 48 atoms whose images lie 9.8 Å apart. There, at one mean-value k-point, away from Γ, VASP relaxed nine defect structures with PBEsol, and then, with r²SCAN+rVV10, the best at each charge that the defect held. A relaxation stops, often at its first step in the second functional, once it is predicted to gain under 4 meV more in the first or 8 meV in the second, and that gain is counted. One that runs out of steps may have up to 50 meV left. The size correction (after Kumagai and Oba) uses a static permittivity of 5 to 46 by axis.", "Only the nearest neighbours are listed, so longer bonds may be left out.", "A shallow level's depth isn't the hybrid's own, since the model takes its mass and permittivity from the study in r²SCAN."], "caution": "Some of these results are doubtful; see the notes after them.", "values": {"host_band_gap_eV": 1.34, "stable_charges": [0, -1], "transition_levels": [{"charges": "0/-1", "above_valence_band_eV": 0.01, "below_conduction_band_eV": 1.33, "kind": "shallow acceptor"}]}, "structure": {"cell": {"a": 16.075, "b": 3.707, "c": 12.832, "beta": 130.54}, "sites": [["Zr", "4i", 0.2457, 0, 0.1206], ["Zr", "4i", 0.2528, 0, 0.626], ["Se", "4i", 0.1209, 0, 0.6865], ["S", "4i", 0.1314, 0, 0.1949], ["S", "4i", 0.3677, 0, 0.0549], ["S", "4i", 0.3662, 0, 0.5518]], "relaxed_in": "r²SCAN+rVV10", "starting_structure": "a calculated one from the Alexandria database"}, "ground_state": {"method": "r²SCAN+rVV10", "program": "our DFT code", "energy_above_hull_meV_per_atom": 10, "magnetic_order": "none"}, "notes_on_the_results": {"notes": ["VASP then ran HSE06 on two of the defect's structures and on the perfect cell, with the atoms held. Those are the states that were stable in r²SCAN or might become so, and the hybrid hasn't tested any other charge. The valence-band top is the perfect cell's highest level, moved by r²SCAN's step from its k-point to the true top, and the gap of 1.3 eV is HSE06's by our DFT code.", "As the Fermi level rises through the gap, the defect's charge goes from 0 to −1. (0/−1) is shallow: no deeper state of its hole was found, and a hydrogen-like model with a calculated band mass of 0.47 free-electron masses binds it by roughly 0.013 eV. No positive state was found to be stable in the gap.", "Counting from the valence-band top, the study from r²SCAN+rVV10's energies, in the same gap, has (0/−1) shallow, about 0.013 eV from the valence-band top by a hydrogen-like model.", "At a charge of −1, it has 3 Zr at 2.06 Å, where Se had 3 Zr at 2.69 Å, and lies 0.9 Å off the site.", "In HSE06 some of the charge is in a band at a charge of 0, so that state is left out.", "These further numbers aren't settled. A state at a charge of 0 isn't counted, since some of the charge is in a band. If it is counted, then by HSE06's own states, at 0 and −1, (0/−1) lies 0.08 eV above the valence-band top. The energy of so spread a hole depends on the cell. At its one k-point, the perfect crystal's highest filled level lies 0.07 eV below the valence-band top, and the hole gains up to 0.11 eV by exchange with itself.", "The remaining notes are on the crystal's structure and ground state.", "At its size, the gap in r²SCAN+rVV10 is typically 20 to 40% too narrow, by our tests, and can be under half the real one."], "on_the_method": {"known_error": "Only two deep acceptors' levels were checked, which were 0.06 and 0.13 eV deeper than measured."}}, "run_times": {"this_property": ["Our DFT code, r²SCAN single point, 2 runs (12 atoms): 14 s (36 k-points) and 24 s (135 k-points) on 4 vCPUs (AMD EPYC).", "Our DFT code, r²SCAN single point with band energies, 2 runs (12 atoms, 80 k-points): 9 s (bands at 69 k-points) and 15 s (bands at 157 k-points) on 16 vCPUs (AMD EPYC).", "Our DFT code, HSE06 single point with band energies (12 atoms, 60 k-points, bands at 4 k-points): 2.8 min on 16 vCPUs (AMD EPYC).", "Our DFT code, r²SCAN single point with band energies (12 atoms, 81 k-points, bands at 4 k-points): 12 s on 4 vCPUs (AMD EPYC).", "Our DFT code, r²SCAN DFPT Γ-point phonons, permittivity and Born charges with their ground state (12 atoms, 80 k-points, 320-point k-mesh for the density and further k-points of its own for the field's response): 2.5 min on 16 vCPUs (AMD EPYC).", "pydefect, finite-size charge corrections, 9 runs: 2 to 4 s each on 4 vCPUs (AMD EPYC), summing to 29 s.", "Its runs, timed or not, include those on the perfect crystal, and the semilocal search for the defect's structures."]}}